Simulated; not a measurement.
{"formula": "AuGeTe", "space_group": "Pca2_1", "property": "optical response and colour of a metal", "method": {"name": "r²SCAN", "program": "dft", "known_error": "In our tests on 21 metals, its reflectance near 633 nm missed the measured one by 4 percentage points in the median, but by 19 to 28 in copper, TiN and AuAl₂, and in an earlier test by 38 in VN."}, "notes": ["The spectrum is that of independent particles, without local fields or spin–orbit coupling. The free electrons' damping isn't calculated, but taken as 0.1 eV. The transitions between bands are smeared by 0.1 eV, and their lifetimes, which would smooth peaks and dips, are left out.", "A reflectance is a flat surface's at normal incidence, and the colour is that of its mirror reflection in daylight. They and ε are means over polarisations. The film is free-standing and has that mean ε, and the sunlight is AM1.5G. The sphere is far smaller than the wavelength, and a value for a range is a mean over photon energy. The dip is the lowest clear local minimum from 390 to 750 nm, and its place is only rough.", "r²SCAN puts the filled d bands of Au too high, so any transitions from them begin too low, in a true metal by some tenths of an eV.", "The lowest plasmon is taken as the first energy at which ε₁ rises through zero with an ε₂ under 2, or under 5 if that zero is sharp. The strongest peak of energy loss can lie far higher. Over 8 eV ε₁ often grazes zero, so the plasmon can be many eV wide, and another zero could have counted. Its energy hasn't been tested against measurement."], "caution": "The crystal's structure or ground state is in some doubt; see the notes after the results.", "values": {"unscreened_plasma_energy_of_free_electrons_eV": 3.86, "least_unscreened_plasma_energy_over_polarisations_eV": 3.58, "polarisation_of_plasmon_and_onset": "along c", "lowest_plasmon_eV": 15.88, "interband_onset_eV": null, "reflectance_percent": {"450 nm": 55, "550 nm": 55, "633 nm": 59, "650 nm": 59}, "permittivity_at_633_nm": {"ε1": -0.83, "ε2": 27}, "dip_in_reflectance": {"wavelength_nm": 480, "reflectance_percent": 53}, "interband_ε2": {"0.5 eV": 59, "0.75 eV": 35, "1 eV": 16, "1.25 eV": 25, "1.5 eV": 33, "2 eV": 26, "3 eV": 21, "5 eV": 6.3}, "plasmonic_quality_−ε1/ε2_at_633_nm": 0.03, "colour_CIELAB": {"L*": 80, "a*": 2, "b*": 1, "C*": 3}, "sunlight_absorbed_by_an_opaque_piece_percent": 42, "daylight_through_a_10_nm_film_percent": 19, "width_of_hyperbolic_range_eV": 0.0, "absorption_of_a_small_sphere_in_water_um2_per_um3": {"400 to 700 nm": 12, "700 to 1350 nm": 4.4}, "mean_interband_ε2_from_800_to_2500_nm": 31}, "structure": {"cell": {"a": 6.517, "b": 6.644, "c": 6.53}, "sites": [["Au", "4a", 0.0171, 0.2225, 0], ["Ge", "4a", 0.1173, 0.1228, 0.3738], ["Te", "4a", 0.1194, 0.635, 0.1123]], "relaxed_in": "r²SCAN", "starting_structure": "a calculated one from the Alexandria database"}, "ground_state": {"method": "r²SCAN", "program": "dft", "energy_above_hull_meV_per_atom": 44, "magnetic_order": "none"}, "notes_on_the_results": {"notes": ["The free electrons' plasma energy is 3.86 eV (3.6 along a, 4.0 along b and 4.0 along c). The plasmon is given for light polarised along c, where the crystal conducts best. That polarisation's ε₁ first rises through zero at 0.96 eV, but with an ε₂ of 15 that is too damped to count as a plasmon. The lowest zero that is sharp, or has little loss, is the plasmon at 15.88 eV.", "Up to 8 eV, the mean ε₂ of the transitions between bands has a local peak of 33 at 1.6 eV. For light polarised along c, the ε₂ of the transitions between bands is already over 1 at 0.3 eV, the lowest energy that is looked at, so no onset is given. A clear window, in which it stays under 1 just above the plasmon, is looked for only where the plasmon lies under 5 eV.", "At 633 nm, by axis, ε is 1.5 + 26i along a, −3.9 + 25i along b and −0.05 + 29i along c. Depending on the polarisation, it reflects 57% along a, 60% along b and 60% along c, a contrast of 3 points.", "The absorption of a small sphere of it in water has no strong, clear peak between 0.5 and 5 eV, but rises to 85 μm² per μm³ by 5 eV. The sphere's plasmon needs ε₁ near −3.5 and a small ε₂.", "From 1.71 eV to 2.41 eV, ε₁ is negative for one polarisation and positive for another, and that is the widest of several such stretches. But to count as hyperbolic it has to be larger in size than ε₂ in both, and no such range is 0.05 eV wide. Within that stretch it comes nearest at 1.87 eV, where ε is 2.8 + 28i along a, −2.9 + 28i along b and 1.4 + 30i along c.", "The remaining notes are on the crystal's structure and ground state.", "Another structure of this formula, one from Alexandria in space group Pmn2_1, lies 9 meV per atom below the crystal."]}, "run_times": {"this_property": ["r²SCAN single point with independent-particle optics (12 atoms, 200 k-points, 100-point k-mesh for the optics, 179 bands, k·p interpolation between the k-points): 2.2 min on 4 vCPUs (AMD EPYC)."]}}